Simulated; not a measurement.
{"formula": "NbRhPdAu", "space_group": "I-4m2", "property": "Mössbauer parameters", "of": {"nucleus": "197Au"}, "method": {"name": "r²SCAN", "program": "dft", "known_error": "Those of linear gold(I) were 11 to 38% too small, and those of square-planar gold(III) up to 1.9 mm/s off, most of all where the measured one is near zero."}, "notes": ["Spin–orbit coupling is left out, which can move the gradients at and beside Au. In our tests it moved some heavy elements' by next to nothing, and Bi's in Bi₂Se₃ by over half.", "The line was fitted to shifts from −1.47 to +2.45 mm/s, so one outside that range may be further off."], "values": {"sites": {"Au": {"isomer_shift_mm_per_s": null, "quadrupole_splitting_mm_per_s": -1.46, "Vzz_1e21_V_per_m2": -13.7, "asymmetry": 0, "Vzz_axis": "along c"}}}, "structure": {"cell": {"a": 4.02, "c": 7.732}, "sites": [["Nb", "2a", 0, 0, 0], ["Rh", "2c", 0, 0.5, 0.25], ["Pd", "2d", 0, 0.5, 0.75], ["Au", "2b", 0, 0, 0.5]], "relaxed_in": "r²SCAN", "starting_structure": "a calculated one from the Alexandria database"}, "ground_state": {"method": "r²SCAN", "program": "dft", "energy_above_hull_meV_per_atom": 30, "magnetic_order": "none"}, "notes_on_the_results": {"notes": ["The parameters are for atoms at rest. Velocities are for the γ ray of 77.3 keV. The splitting has the sign of eQVzz, for the ground level's tabulated quadrupole moment Q of +547 mb (Stone, IAEA, INDC(NDS)-0833, 2021).", "At Au the isomer shift comes out as +3.69 mm/s.", "By Löwdin's projections in the DFT code, Au's d orbitals hold 9.56 electrons, and dxy + dx²−y² − (dxz + dyz)/2 − dz² is −0.07, with z along the axis of Vzz. These counts move charge from anions to cations, so they compare only between sites with like neighbours, and to about 0.03 electron. A positive imbalance makes Vzz more positive, but uneven p orbitals, which aren't counted, often outweigh it.", "The isomer shift is against a source in Pt, from the density at the nucleus by a straight line that is fitted to the measured shifts of 12 sites. It misses those by nearly a fifth of their range, so the shift isn't given as a value."]}, "run_times": {"this_property": ["r²SCAN single point with electric field gradients (4 atoms, 16,000 k-points): 2.6 min on 4 vCPUs (Intel Xeon).", "r²SCAN single point with electric field gradients on a coarser k-mesh as a check (4 atoms, 6,400 k-points): 88 s on 4 vCPUs (Intel Xeon).", "r²SCAN single point (4 atoms, 3,456 k-points): 35 s on 4 vCPUs (AMD EPYC).", "Together these used 19 vCPU-minutes."]}}